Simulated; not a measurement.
{"formula": "LiMgVO4", "space_group": "Cmcm", "property": "the electronic and static permittivities, Born charges and optical vibrations at Γ", "method": {"name": "the dielectric response, starting from the crystal as relaxed in PBE", "program": "our DFT code", "run_in": "PBE", "as_run": ["Our DFT code calculated the response to a field and the vibrations at Γ by perturbation theory in PBE, for the relaxed crystal."], "by_quantity": ["birefringence: PBE, of the electrons alone, at long wavelengths; in size", "refractive index: PBE, of the electrons alone, at long wavelengths"], "in_general": "Perturbation theory gives the electronic permittivity and, except in most magnets, the Born charges. Where it can't take the ground state's functional, another stands in. Harmonic vibrations give the ions' part. Against measurements, r²SCAN's electronic permittivity was typically 5% off (HSE06's 2%), at worst 31% high or 66% low, and the top frequency 3%. Across 120 crystals, r²SCAN's static permittivity was typically 4% off below 20, and 21% above. Our DFT code gives the electrons' response and force constants. A repeat uses VASP. Our own scripts take slopes where runs give only forces or Berry phases, impose symmetry and sum rules, find the modes, and apply Gonze and Lee's formulas."}, "notes": ["Our DFT code calculated the response to a field and the vibrations at Γ by perturbation theory in PBE, for the relaxed crystal."], "values": {"electronic_permittivity": 3.57, "static_permittivity": 9.8, "refractive_index": 1.889, "birefringence": 0.024, "lowest_optical_vibration_at_Γ_in_cm⁻¹": 113, "highest_vibration_at_Γ_without_the_longitudinal_shift_in_cm⁻¹": 885, "highest_vibration_at_Γ_with_the_longitudinal_shift_in_cm⁻¹": 945}, "structure": {"cell": {"a": 5.691, "b": 8.663, "c": 6.285}, "sites": [["Li", "4c", 0, 0.338, 0.25], ["Mg", "4a", 0, 0, 0], ["V", "4c", 0, 0.6455, 0.25], ["O", "8f", 0, 0.2415, 0.5306], ["O", "8g", 0.2443, 0.5207, 0.25]], "relaxed_in": "PBE", "starting_structure": "a measured one from the Crystallography Open Database"}, "notes_on_the_results": {"notes": ["Electronic permittivity ε∞, with the ions held: 3.57 along a, 3.62 along b and 3.53 along c, with a mean of 3.57. Well below the gap and above the vibrations, the mean gives a refractive index of 1.889, and the birefringence is 0.024.", "Born charges in e, as means over directions: Li +1.10 (principal values +0.86, +1.11 and +1.33), Mg +2.53 (principal values +2.10, +2.60 and +2.89), V +3.20, O1 −1.62 (principal values −2.91, −1.06 and −0.90), O2 −1.79 (principal values −3.08, −1.16 and −1.12).", "Static permittivity, with the ions free and the cell held: 12.6 along a, 8.89 along b and 7.76 along c, with a mean of 9.76. Of the 6.20 that the ions add to the mean, 1.51 comes from the vibration at 190 cm⁻¹ (kinetic energy 53% Li and 40% O), 1.07 from that at 291 cm⁻¹ (67% Mg and 24% O) and 1.07 from that at 306 cm⁻¹ (70% Mg and 21% O). The polar vibrations' mean frequency, weighted by what each adds and taken over inverse squares, is 271 cm⁻¹.", "Optical vibrations at Γ, without the longitudinal shift, run from 113 to 885 cm⁻¹, and number 39. The lowest one's kinetic energy is 46% O, 43% V and 11% Li, and the highest one's 85% O and 14% V. With the field that a long polar wave brings, the highest frequency in any direction is 945 cm⁻¹, and that vibration's kinetic energy is 75% O and 24% V."]}, "run_times": {"this_calculation": ["Our DFT code, PBE DFPT Γ-point phonons, permittivity and Born charges with their ground state (14 atoms, 60 k-points): 89 s on 16 vCPUs (AMD EPYC)."]}}